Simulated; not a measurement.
{"formula": "Ca4GeN4", "space_group": "P2_1/c", "property": "point defect", "of": {"defect": "interstitial Ge"}, "method": {"name": "r²SCAN supercell at one k-point, searched from several starting structures in PBEsol, relaxed in VASP, given its energies by single points in our DFT code, corrected for its size, and set against HSE06's band edges", "program": "VASP 6.6.1 for the supercells' structures, with our DFT code for their energies, our DFT code for the band edges and the permittivity, and pydefect 0.10.1 for the correction", "known_error": "This sort of defect wasn't checked systematically, but donors' levels deeper than 0.1 eV were 0.4 eV from measured ones on average, and anion vacancies' 0.6 eV; formation energies were 0.5 eV off for Schottky and Frenkel pairs, nearly all in halides, and a like calculation of neutral oxygen vacancies was 0.8 eV off. All those tests but the oxygen vacancies' had VASP's energies for the supercells, and not our DFT code's. The cells weren't relaxed again in our DFT code, which would usually change the energies only slightly. A capture's relaxation and emission peak are more sensitive to that."}, "notes": ["Charges from +4 to −2 were calculated, in a supercell of 72 atoms whose images lie 11.0 Å apart. There, at one mean-value k-point, away from Γ, VASP relaxed 28 defect structures with PBEsol, and then, with r²SCAN, the best at each charge that the defect held. A relaxation stops, often at its first step in the second functional, once it is predicted to gain under 4 meV more in the first or 8 meV in the second, and that gain is counted. One that runs out of steps may have up to 50 meV left. The size correction (after Kumagai and Oba) uses a static permittivity of 13.9 to 17.0 by axis.", "N₂ is taken as no richer than at 1000 K and 1 bar, and all else is at 0 K.", "The remaining notes are on the crystal's structure and ground state.", "The gap in r²SCAN is typically 20 to 30% too narrow, by our tests."], "caution": "Some of these results are doubtful; see the notes after them.", "structure": {"cell": {"a": 9.232, "b": 6.027, "c": 11.107, "beta": 116.35}, "sites": [["Ca", "4e", 0.0476, 0.0766, 0.3793], ["Ca", "4e", 0.155, 0.0837, 0.1547], ["Ca", "4e", 0.3533, 0.656, 0.2303], ["Ca", "4e", 0.4222, 0.2443, 0.4557], ["Ge", "4e", 0.2304, 0.6405, 0.4473], ["N", "4e", 0.0884, 0.7466, 0.5144], ["N", "4e", 0.1643, 0.0846, 0.8135], ["N", "4e", 0.3024, 0.612, 0.8839], ["N", "4e", 0.4036, 0.5188, 0.6096]], "relaxed_in": "r²SCAN", "starting_structure": "a measured one from the Crystallography Open Database"}, "values": {"host_band_gap_eV": 2.46, "stable_charges": null, "transition_levels": [{"charges": "+2/0", "above_valence_band_eV": null, "below_conduction_band_eV": null}, {"charges": "0/-1", "above_valence_band_eV": null, "below_conduction_band_eV": null}, {"charges": "-1/-2", "above_valence_band_eV": 2.36, "below_conduction_band_eV": 0.09}], "formation_energy_with_fermi_level_at_valence_band_top_eV": {"+2": 0.34, "+1": null, "0": 3.33, "-1": 5.17, "-2": 7.53}, "formation_energy_with_fermi_level_in_mid_gap_eV": 2.8, "growth_for_these_energies": {"favours_the_defect": "most", "chemical_potentials_from_elements_at_0_K_eV": {"Ge": -0.84}, "in_equilibrium_with": ["solid Ca₃GeN₃ from OQMD"]}, "opposite_growth": {"chemical_potentials_from_elements_at_0_K_eV": {"Ge": -1.2}, "in_equilibrium_with": ["N₂ gas at 1000 K and 1 bar", "solid Ca₇GeN₆ from the Materials Project"], "adds_to_formation_energy_eV": 0.36}, "unpaired_electrons": {"+2": 0, "0": 2, "-1": 1, "-2": 0}}, "ground_state": {"method": "r²SCAN", "program": "our DFT code", "energy_above_hull_meV_per_atom": 0, "magnetic_order": "none"}, "notes_on_the_results": {"notes": ["Aligned by the mean electrostatic potential, HSE06's valence-band top lies 0.52 eV below r²SCAN's, and its conduction-band bottom 0.10 eV above r²SCAN's, whose gap is 1.84 eV with the supercell's settings. Unless it is said below, a deep level stays put while those edges move, so its depth changes by that edge's shift.", "The formation energies and levels are from single points in our DFT code with r²SCAN, at the same k-point, on the structures that VASP relaxed: the perfect cell's and the defect's at charges of +4, +3, +2, +1, 0, −1 and −2. The elements' energies are our DFT code's too, as the chemical potentials are. The structures, the spins, the orbitals that decide which states count and the relaxation that follows a capture are VASP's. So are r²SCAN's own gap and band edges above, and the energy by which the perfect crystal traps a carrier, which therefore compares only roughly with the energies here.", "At a charge of +2, it has 3 N at 2.00 to 2.08 Å, and one Ca atom has moved 0.9 Å away from it. At a charge of +4, it has 3 N at 1.81 to 1.86 Å, and one Ca atom has moved 1.7 Å away from it. At a charge of 0, with two unpaired electrons and 50% of the atoms' spin on one Ge, it has 1 N at 1.89 Å, and one Ca atom has moved 0.7 Å away from it. At a charge of −1, with one unpaired electron and 62% of the atoms' spin on one Ge and one N, it has 1 N at 1.90 Å, and one N atom has moved 1.8 Å away from it. At a charge of −2, it has 1 N at 2.01 Å, and one N atom has moved 1.9 Å away from it.", "From its element at 0 K, whatever else that would form, it costs 0.84 eV less.", "That near the conduction-band bottom, and at so high a charge, (−1/−2) may not lie in the gap at all, given the error of the correction for the cell's size.", "At a charge of +4, but for the move of the valence-band top to HSE06's, holes are bound hardly more deeply than in the perfect crystal, if at all, and may lie on the host. So that charge isn't counted. Whether a charge more positive than +2 is stable isn't known, since that turns on an energy that this method can't give.", "These numbers aren't settled, and are only for information. With the Fermi level at the valence-band top, the formation energy came out at −1.01 eV at a charge of +4 and −0.24 eV at +3. Counted from the valence-band top, the runs put the level (+4/+2) at 0.68 eV.", "The level (−1/−2) lies inside r²SCAN's own conduction band, and would leave the gap if it moved with that edge to HSE06's. Each charge's spin was chosen at a k-point that splits degenerate levels, and in PBEsol unless another came close there, so a higher one may be the true one. Only its likeliest places were calculated, so a lower one may have been missed. Only the nearest neighbours are listed, so longer bonds may be left out. HSE06 often makes so wide a gap too narrow, by a few tenths of an eV or, in the widest, by over 2 eV, so levels may lie further from one edge or both than is given, and one just inside the true gap may be missed. The edges' error also passes into the formation energies of charged states, and of those with a shallow or localised carrier.", "At some charges this defect may be lower with a carrier that traps itself beside it, since such a trap wasn't sought at every charge. So the values that this is likeliest to change aren't given, and the others are for the structures that were found."]}, "run_times": {"this_property": ["Our DFT code, r²SCAN single point (36 atoms, 16 k-points): 25 s on 4 vCPUs (Intel Xeon 6975P-C).", "Our DFT code, HSE06 single point (36 atoms, 16 k-points): 2.5 min on 32 vCPUs (Intel Xeon).", "Our DFT code, r²SCAN single point with band energies (36 atoms, 50 k-points, bands at 4 k-points): 47 s on 4 vCPUs (Intel Xeon 6975P-C).", "Our DFT code, r²SCAN DFPT Γ-point phonons, permittivity and Born charges with their ground state (36 atoms, 36 k-points, further k-points of its own for the field's response): 10 s on one H100 GPU.", "pydefect, finite-size charge corrections, 29 runs: 2 to 3 s each on 4 vCPUs (AMD EPYC), summing to 74 s.", "Our DFT code, r²SCAN single point, 8 runs (1 k-point): from 17 s (72 atoms) to 61 s (73 atoms, spin-polarised, charged cell) on 4 vCPUs (Intel Xeon), summing to 5.8 min.", "Its runs, timed or not, include those on the perfect crystal, and any on an element, but not those behind its hull of competing phases."]}}